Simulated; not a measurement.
{"formula": "Sr2CeHfAs4", "space_group": "P2/m", "property": "relaxed structure and formation energy", "method": {"name": "r²SCAN+rVV10", "program": "dft", "known_error": "On compounds with a large volume per atom in our tests, it missed measured formation enthalpies by 0.06 eV per atom and volumes by 1.7% on average. Its competing phases and elements may have used any of our builds. Put on one zero, their energies agreed within 0.13 meV per atom in nine of ten, but about one magnetic run in fifty ended in another state."}, "notes": ["A learned potential took the relaxation's first steps, and DFT finished it. No distortion of lower symmetry was looked for, except any that an order of spins or orbitals brings, so the crystal may be unstable against one.", "The values with spin–orbit coupling rest on a further run, with no atom moved. All the others leave it out.", "The hull is built from a list of measured and predicted phases of these elements, in the same method. Most of those were relaxed by a learned potential and then loosely by DFT, which in a few left the potential's cell as it was.", "In our tests the cohesive energies of 22 transition metals missed by 0.4 eV per atom on average, and a compound carries its elements' errors in proportion.", "A label such as Sr1 counts that element's sites, in the structure's order.", "Our list of phases has no other structure of this formula, so none was compared.", "r²SCAN leaves the 4f electron of trivalent Ce at the Fermi level, which can make an insulator a metal. A partly filled 4f shell has several states in r²SCAN, and a calculation can end in one that is up to 0.1 eV per atom above the lowest."], "caution": "Some of these results are doubtful; see the notes after them.", "values": {"formation_energy_eV_per_atom": -1.413, "energy_above_hull_meV_per_atom": 14, "cohesive_energy_eV_per_atom": 4.81, "band_gap_eV": 0.35, "gap_is_direct": true, "least_direct_gap_eV": 0.35, "density_g_per_cm3": 6.26, "volume_Å3_per_atom": 26.32, "magnetic_order": "none", "formation_energy_with_spin_orbit_eV_per_atom": -1.416, "band_gap_with_spin_orbit_eV": 0.31, "least_direct_gap_with_spin_orbit_eV": 0.31, "dimensions_of_bonding": 3, "is_polar": false, "nearest_neighbours_Å": {"Hf–As": 2.76, "Ce–As": 2.89, "Sr–As": 3.07}, "neighbours": {"Sr1": "6 As (4 at 3.17 and 2 at 3.19 Å) [SrAs₆ octahedron, angles 82 to 98°]", "Sr2": "6 As (2 at 3.07 and 4 at 3.08 Å) [SrAs₆ octahedron, angles 81 to 99°]", "Ce": "6 As (4 at 2.89 and 2 at 2.90 Å) [CeAs₆ octahedron, angles 84 to 96°]", "Hf": "6 As (2 at 2.76 and 4 at 2.80 Å) [HfAs₆ octahedron, angles 84 to 96°]", "As1": "1 Hf at 2.76 Å, 2 Ce at 2.89 Å and 3 Sr (2 at 3.08 and 1 at 3.19 Å)", "As2": "2 Hf at 2.80 Å, 1 Ce at 2.90 Å and 3 Sr (1 at 3.07 and 2 at 3.17 Å)"}, "lowest_mixture_of_other_formulas": [{"formula": "SrCeAs2", "space_group": "R-3m", "share_of_atoms": 0.5, "formation_energy_eV_per_atom": -1.516, "structure_is_from": "Alexandria"}, {"formula": "SrHfAs2", "space_group": "R-3m", "share_of_atoms": 0.5, "formation_energy_eV_per_atom": -1.34, "structure_is_from": "Alexandria"}], "energy_above_that_mixture_meV_per_atom": 14}, "structure": {"cell": {"a": 7.192, "b": 4.154, "c": 7.438, "beta": 108.63}, "sites": [["Sr", "1a", 0, 0, 0], ["Sr", "1e", 0.5, 0.5, 0], ["Ce", "1f", 0, 0.5, 0.5], ["Hf", "1g", 0.5, 0, 0.5], ["As", "2m", 0.253, 0, 0.7173], ["As", "2n", 0.2742, 0.5, 0.2873]], "relaxed_in": "r²SCAN+rVV10", "before_relaxation": {"source": "a calculated one from the Alexandria database", "space_group": "P2/m", "cell": {"a": 7.234, "b": 4.183, "c": 7.492, "beta": 108.66}, "sites": [["Sr", "1a", 0, 0, 0], ["Sr", "1e", 0.5, 0.5, 0], ["Ce", "1f", 0, 0.5, 0.5], ["Hf", "1g", 0.5, 0, 0.5], ["As", "2m", 0.2527, 0, 0.7163], ["As", "2n", 0.2744, 0.5, 0.2881]]}}, "notes_on_the_results": {"notes": ["With a gap as narrow as this crystal's, r²SCAN+rVV10 can put the wrong valley lowest, as it does in Ge.", "Through its 6 As, Sr1 shares edges with 6 Sr, 4 Ce and 2 Hf, and corners with 6 Hf. Through its 6 As, Sr2 shares edges with 6 Sr, 2 Ce and 4 Hf, and corners with 6 Ce. Through its 6 As, Ce shares edges with 6 Sr, 2 Ce and 4 Hf, and corners with 6 Sr. Through its 6 As, Hf shares edges with 6 Sr, 4 Ce and 2 Hf, and corners with 6 Sr.", "The formation energy is relative to fcc Sr (ferromagnetic in r²SCAN+rVV10, unlike the real metal; the moments lower that metal by about 8 meV per Sr atom), fcc Ce, hcp Hf and grey As.", "No moments survive from a start with parallel spins.", "The band gap is direct, at Γ.", "In r²SCAN+rVV10, a gap as narrow as this crystal's is often half the real one, or less.", "Its Ce comes out tetravalent, with no moment, which is doubtful in a compound without N, O, F or Cl: in our tests Ce was trivalent in all 30 such compounds that had a gap and a measured structure, though most of their formulas ask for that. So the real crystal, if it exists, may have moments on Ce, and then a narrower gap or none, whatever the method's usual error."]}, "run_times": {"relaxation_and_ground_state": ["The learned potential PET-MAD, first guess at the structure, which DFT may not use (8 atoms): 11 s on 4 vCPUs (AMD EPYC).", "r²SCAN+rVV10 single point, 5 runs (8 atoms): from 11 s (54 k-points, light settings) to 27 s (200 k-points) on 4 vCPUs (Intel Xeon), summing to 92 s.", "r²SCAN+rVV10 single point (8 atoms, 256 k-points): 16 s on 16 vCPUs (Intel Xeon).", "r²SCAN+rVV10 relaxation (8 atoms, 100 k-points, 4 steps): 9 s on 16 vCPUs (Intel Xeon).", "r²SCAN+rVV10 single point with band energies (8 atoms, 120 k-points, bands at 184 k-points): 13 s on 16 vCPUs (Intel Xeon).", "r²SCAN+rVV10 single point with band energies (8 atoms, 120 k-points, bands at 21 k-points): 39 s on 4 vCPUs (Intel Xeon).", "r²SCAN+rVV10+SOC single point with band energies (8 atoms, 54 k-points, bands at 12 k-points): 18 s on 16 vCPUs (Intel Xeon).", "Together these used 24 vCPU-minutes."]}}